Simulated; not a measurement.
{"formula": "HfZrO4", "space_group": "Cmmm", "property": "point defect", "of": {"defect": "Ge on Zr's site"}, "method": {"name": "DD-RSH-CAM supercell at one k-point, with the atoms relaxed from where r²SCAN left them after a search in PBEsol, and corrected for its size, with r²SCAN's changes of energy in a larger supercell of 144 atoms", "program": "VASP 6.6.1, with our DFT code for the band gap and the permittivities, and pydefect 0.10.1 for the correction", "known_error": "This sort of defect wasn't checked systematically, but donors' levels deeper than 0.1 eV were 0.4 eV from measured ones on average, and anion vacancies' 0.2 eV; those tests had no larger supercell and no relaxation in the hybrid. This method failed a later check on impurities of many sorts, though it would have passed without the cases in Ge. It missed 6 of 24 measured levels, and we allowed at most a fifth. With each missed one put at a band edge, it was off by 19% of the gap on average, and a guess of mid-gap by 28%. That leaves out 82 more, which it hadn't settled or hadn't been run for. Of the 17 in hosts other than Ge it missed 3, and was off by 14%, against that guess's 25%."}, "notes": ["Charges from +2 to −2 were calculated, in a supercell of 72 atoms whose images lie 9.7 Å apart. There, at one mean-value k-point, away from Γ, VASP relaxed 23 defect structures with PBEsol, and then, with r²SCAN, the best at each charge that the defect held. A relaxation stops, often at its first step in the second functional, once it is predicted to gain under 4 meV more in the first or 8 meV in the second, and that gain is counted. One that runs out of steps may have up to 50 meV left. The size correction (after Kumagai and Oba) uses a static permittivity of 27 to 32 by axis.", "An electron that might trap itself beside it wasn't sought. This Ge has no valence electron left to give once the defect's charge is 0, so at +2 the further holes are on the host's atoms. Only the nearest neighbours are listed, so longer bonds may be left out.", "The remaining notes are on the crystal's structure and ground state.", "The gap in r²SCAN is typically 20 to 30% too narrow, by our tests."], "caution": "Some of these results are doubtful; see the notes after them.", "values": {"host_band_gap_eV": 6.44, "stable_charges": [2, 1, 0, -2], "transition_levels": [{"charges": "+2/+1", "above_valence_band_eV": 0.95, "below_conduction_band_eV": 5.49}, {"charges": "+1/0", "above_valence_band_eV": 1.63, "below_conduction_band_eV": 4.82}, {"charges": "0/-2", "above_valence_band_eV": 4.63, "below_conduction_band_eV": 1.82}], "capture_of_a_carrier": {"charge_before": 1, "captures": "electron", "zero_phonon_line_eV": 4.82, "relaxation_energy_eV": 1.63, "mean_phonon_energy_meV": 49, "huang_rhys_factor": 33.0, "classical_barrier_to_nonradiative_capture_eV": 1.55, "emission_peak_if_radiative_eV": 3.18, "emission_width_at_300_K_eV": 0.78}}, "structure": {"cell": {"a": 6.856, "b": 6.871, "c": 3.238}, "sites": [["Hf", "2a", 0, 0, 0], ["Zr", "2c", 0.5, 0, 0.5], ["O", "4g", 0.3043, 0, 0], ["O", "4j", 0, 0.1935, 0.5]], "relaxed_in": "r²SCAN", "starting_structure": "a calculated one from the Materials Project"}, "ground_state": {"method": "r²SCAN", "program": "our DFT code", "energy_above_hull_meV_per_atom": 52, "magnetic_order": "none"}, "notes_on_the_results": {"notes": ["VASP then relaxed the perfect cell and six of the defect's structures in DD-RSH-CAM, on the same lattice. The perfect cell's atoms moved by up to 0.01 Å, which gained 0.03 eV, and the defect's structures were given the same moves beforehand. The valence-band top is the perfect cell's highest level, moved by r²SCAN's step from its k-point to the true top, and the gap of 6.4 eV is DD-RSH-CAM's by our DFT code. These values leave out spin–orbit coupling, which hardly changes the ground state's gap. DD-RSH-CAM's share of exact exchange falls from 100% at short range to 22% at long range, which is the inverse of the crystal's electronic permittivity, and is half way between at 0.3 Å. Where a band edge is made of d levels whose shell isn't full, DD-RSH-CAM's gap can be far too wide: by 1 to 3 eV in the monoxides from MnO to NiO (Liu et al., 2020, J. Phys.: Condens. Matter 32, 015502). In our tests it is 0.7 eV too wide in TiO₂, whose shell is empty, and in LiCoO₂, whose cobalt has no moment, it is 6.5 eV where HSE06 gives 4.2.", "With r²SCAN, VASP also relaxed the states that are stable or nearly so in a larger supercell, of 144 atoms whose images lie 13.7 Å apart, and corrected them likewise. That changed their energies by +0.09 eV at +2, −0.03 eV at +1, −0.02 eV at 0, +0.01 eV at −1 and +0.04 eV at −2. DD-RSH-CAM wasn't run in that cell, and its energies at those charges are given the same changes.", "As the Fermi level rises through the gap, the defect's charge goes from +2 to +1, then 0, then −2. (+2/+1) lies 0.95 eV above the valence-band top and 5.49 eV below the conduction-band bottom. (+1/0) lies 1.63 eV above the valence-band top and 4.82 eV below the conduction-band bottom. (0/−2) lies 4.63 eV above the valence-band top and 1.82 eV below the conduction-band bottom. It takes more than one electron at once (negative U), and there the charge −1 lies 0.61 eV higher.", "Counting from the valence-band top, the study from r²SCAN's energies, in HSE06's gap of 5.3 eV, has (+1/0) at 0.73 eV; (0/−2) at 3.90 eV. That puts (+1/0) 4.57 eV and (0/−2) 1.40 eV below HSE06's conduction-band bottom. That study's energy at a charge of +1 isn't plain r²SCAN's, whose self-interaction tends to spread a carrier. The trapped hole's energy is taken from its orbital, as calculated in the same structure without that carrier.", "At a charge of 0, it has 6 O at 1.93 to 1.99 Å, where Zr had 6 O at 2.10 Å. At a charge of +1, with one unpaired electron and 84% of the atoms' spin on one O, it has 6 O at 1.85 to 2.12 Å, where Zr had 6 O at 2.10 Å. At a charge of −2, it has 6 O at 2.19 to 2.33 Å, where Zr had 6 O at 2.10 Å. At a charge of +2, it has 6 O at 1.80 to 2.08 Å, where Zr had 6 O at 2.10 Å, and lies 0.3 Å off the site, and one O atom has moved 1.0 Å off its site, and two O have formed a bond of 1.49 Å.", "The defect's own relaxation in DD-RSH-CAM gained 0.10 eV at +2, 1.07 eV at +1, 0.01 eV at 0, 0.01 eV at −1 and 0.04 eV at −2. With self-interaction taken out, the study in r²SCAN traps a hole 0.73 eV from the valence-band top, at a charge of +1. Methods can differ by half an eV or more on such a carrier, even on one structure.", "At a charge of +1 the defect can capture an electron from the conduction-band bottom, which frees 4.82 eV. The atoms then move, by 4.2 amu^½ Å in mass-weighted distance, and give 1.63 eV to phonons, so the emission peaks at 3.18 eV. Of that relaxation, 0.38 eV is the correction for the cell's size, mostly for the ions' polarisation beyond it. The motion and its forces are only those within the cell. By the forces that set off that motion, the phonons' mean energy is 49 meV, and so the Huang–Rhys factor is 33. That makes the band 0.67 eV wide at half its height in the cold, and 0.78 eV at 300 K. The two states' parabolas cross 1.6 eV up, which is the classical barrier to capture without light. Any error in DD-RSH-CAM's gap passes into these energies. Stiff modes rule the phonons' mean energy, so the Huang–Rhys factor is a lower bound. This hybrid's light wasn't checked against measurement.", "In the study in r²SCAN, the last hole at a charge of +2 is bound hardly more deeply, if at all, than one that traps itself in the perfect crystal, which gains 0.34 eV with its self-interaction avoided. So it may belong or pass to the host, and that charge may not be stable.", "The functionals r²SCAN, HSE06 and DD-RSH-CAM agree that this defect can turn positive (a donor level) or negative (an acceptor level), but not on its charges: in r²SCAN it is stable at a charge of +1, 0 and −2; in HSE06 and DD-RSH-CAM at +2, +1, 0 and −2. A level counts here however deep it is, and needn't dope the crystal. Of the levels that can be compared, (+1/0) differs most: r²SCAN, HSE06 and DD-RSH-CAM put it 14%, 9% and 25% of the way up their gaps, and differ by 16% of the gap. These results aren't independent: each hybrid starts from r²SCAN's structures and spins and tries no other charge, and r²SCAN takes HSE06's band edges.", "Across a series of dopants on Zr's site in this crystal, r²SCAN, HSE06 and DD-RSH-CAM agree on the trend of the levels that all three give as values. Among 10 dopants, 11 pairs of those levels have the same charges and lie at least 5% of the gap apart in some functional, and all three put 11 of these pairs in the same order. That leaves out any level that one of them doesn't settle, on which they may agree less. On whether a dopant can turn positive, negative, both or neither anywhere in the gap, they agree for 6 of the 8 whose stable charges all three give.", "The remaining notes are on the crystal's structure and ground state.", "Another structure of this formula, one from the Materials Project in space group I4_1md, lies 15 meV per atom below the crystal."]}, "run_times": {"this_property": ["Our DFT code, r²SCAN DFPT permittivity and Born charges with their ground state (6 atoms, 128 k-points, further k-points of its own for the field's response): 17 s on 4 vCPUs (AMD EPYC).", "Our DFT code, RPA@r²SCAN dielectric matrix at one q-point with its ground state (6 atoms, 8 k-points, 685 empty bands, 150 eV screening cutoff): 9 s on 4 vCPUs (AMD EPYC).", "Our DFT code, DD-RSH-CAM single point (6 atoms, 64 k-points): 13 s on 16 vCPUs (AMD EPYC).", "Our DFT code, r²SCAN single point (6 atoms, 128 k-points): 6 s on 4 vCPUs (AMD EPYC).", "Our DFT code, HSE06 single point (6 atoms, 64 k-points): 6 s on 16 vCPUs (AMD EPYC).", "Our DFT code, r²SCAN single point with band energies (6 atoms, 216 k-points, bands at 4 k-points): 4 s on 4 vCPUs (AMD EPYC).", "Our DFT code, r²SCAN DFPT Γ-point phonons, permittivity and Born charges with their ground state (6 atoms, 128 k-points, further k-points of its own for the field's response): 28 s on 4 vCPUs (AMD EPYC).", "pydefect, finite-size charge corrections, 38 runs: 2 to 3 s each on 4 vCPUs, summing to 88 s.", "Its runs, timed or not, include those on the perfect crystal, and the semilocal search for the defect's structures."]}}